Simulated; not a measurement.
{"formula": "YbFeRhGe2", "space_group": "I-4m2", "property": "magnetic ground state among collinear orders", "method": {"name": "r²SCAN", "program": "dft", "known_error": "On metals of V to Ni other than oxides and halides in our tests, it told rightly whether a magnet has a net moment or is an antiferromagnet in 82 of 96, made strong magnets' net moments 14% too large on average, and gave moments to 13 of 22 that have no magnetic order. Its competing phases and elements may have used any of our builds. Put on one zero, their energies agreed within 0.13 meV per atom in nine of ten, but about one magnetic run in fifty ended in another state."}, "notes": ["The moments are spins alone, and a site's is that within a sphere whose radius is about 0.4 of its atom's shortest bond.", "The values with spin–orbit coupling rest on a further run, with no atom moved and the spins started along c. All the others leave it out.", "r²SCAN binds trivalent Yb too weakly, by about 0.6 eV for each Yb atom beyond its usual error, and divalent YbCl₂ by 0.4, in our tests against measurement. It also puts Yb's filled 4f levels too high, which narrows the gap of a compound of divalent Yb or closes it. r²SCAN puts the magnetic metals Cr, Fe and Co too low in energy beside many of their compounds, so one that has been made can seem unstable, most of all where that element is among its competing phases.", "Plain r²SCAN's moments in the antiferromagnetic metals that we tested were about right where the measured ones are large, but 1 to 2 μB too high where those are about 2 μB or less. Plain r²SCAN also gives moments, small or large, to many metals that have no magnetic order."], "caution": "Some of these results are doubtful; see the notes after them.", "structure": {"cell": {"a": 4.005, "c": 10.648}, "sites": [["Yb", "2a", 0, 0, 0], ["Fe", "2c", 0, 0.5, 0.25], ["Rh", "2d", 0, 0.5, 0.75], ["Ge", "4e", 0, 0, 0.3814]], "relaxed_in": "r²SCAN", "starting_structure": "a calculated one from the Open Quantum Materials Database"}, "values": {"magnetic_order": "antiferromagnetic", "kind_of_order_is_decided_in_this_method": true, "net_moment_μB_per_formula_unit": 0.0, "site_moments_μB": {"Yb": [0.04, -0.04], "Fe": [2.71, -2.71], "Ge": [0.04, -0.04, 0.0]}, "with_spin_orbit": {"sizes_of_spin_moments_μB": {"Fe": 2.7}}, "without_it_on_the_same_k_points": {"sizes_of_spin_moments_μB": {"Fe": 2.71}}, "list_of_orders": [{"order": "the ground state's order (spins opposed in half of the Fe–Fe pairs at 4.01 Å and half at 6.04 Å)", "energy_meV_per_magnetic_atom": -135}, {"order": "spins opposed in all of the Fe–Fe pairs at 4.01 Å and half at 6.04 Å", "energy_meV_per_magnetic_atom": -76}, {"order": "parallel spins", "energy_meV_per_magnetic_atom": 0}, {"order": "spins opposed in none of the Fe–Fe pairs at 4.01 Å and all at 6.04 Å", "energy_meV_per_magnetic_atom": 21}]}, "ground_state": {"method": "r²SCAN", "program": "dft", "energy_above_hull_meV_per_atom": 30}, "notes_on_the_results": {"notes": ["By their coarse meshes of k-points, the list's energies can be several meV off.", "Spins are opposed in half of the Fe–Fe pairs at 4.01 Å and in all at 5.66 Å. The spins form alternating (101) layers, 3.7 Å apart.", "This is the lowest state found from five collinear starts. The list's distances and energies, per Fe, are from rougher runs with fewer k-points, on the structure relaxed from parallel spins. With the two compared states relaxed and with the full k-points, this state lies 143 meV per Fe below parallel spins. The list leaves out the state without moments, which lies at +583.", "In its magnetic order, a distortion strains the crystal by up to 0.9% and shifts atoms by up to 0.02 Å, which is averaged out in the structure that is given.", "Spin–orbit coupling takes the ground state's density of states at the Fermi level from 0.56 to 1.47 per eV per atom. So large a change may come from a sharp peak, and is then unreliable."]}}